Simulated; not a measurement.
{"formula": "K8AuI4Br3", "space_group": "R-3m", "property": "Bader charges", "method": {"name": "r²SCAN+rVV10, with Bader's analysis of the density", "program": "our DFT code", "known_error": "In our tests on over 100 crystals, our DFT code's and VASP's mean charges of an element differed by 0.01 e in the median, and by about 0.3 e at most, in perchlorates, where our DFT code's match a calculation with all the electrons."}, "notes": ["A Bader charge is not an oxidation state: in a salt it's usually smaller, and in an alloy it also counts how the atoms share the space.", "Our own script averages the atoms' charges, and gives any maximum of the density on a bond between two like atoms of a non-metal or metalloid to those atoms.", "The values leave out spin–orbit coupling.", "The remaining notes are on the crystal's structure and ground state.", "In our tests on compounds of Rh, Ir, Pd, Pt or Au with oxygen or a halogen, the gap in r²SCAN+rVV10 was typically 30 to 50% narrower than HSE06's, which may itself be too wide.", "With spin–orbit coupling a gap in r²SCAN+rVV10 is usually too narrow, so it needn't be nearer the real one than the gap without."], "values": {"mean_charges_e": {"K": 0.83, "Au": -0.81, "I": -0.82, "Br": -0.85}, "mean_basin_volumes_Å3": {"K": 22.4, "Au": 53.0, "I": 60.4, "Br": 49.6}}, "structure": {"cell": {"a": 9.595, "c": 23.442}, "sites": [["K", "6c", 0, 0, 0.2561], ["K", "18h", 0.1656, 0.8344, 0.589], ["Au", "3a", 0, 0, 0], ["I", "3b", 0, 0, 0.5], ["I", "9d", 0.5, 0, 0.5], ["Br", "9e", 0.5, 0, 0]], "relaxed_in": "r²SCAN+rVV10", "starting_structure": "a calculated one from the Alexandria database"}, "ground_state": {"method": "r²SCAN+rVV10", "program": "our DFT code", "energy_above_hull_meV_per_atom": 24, "magnetic_order": "none"}, "run_times": {"this_property": ["Our DFT code, r²SCAN+rVV10 single point with Bader charges (16 atoms, 4×4×4 k-mesh): 28 s on 4 vCPUs (AMD EPYC)."]}}